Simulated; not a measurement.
{"formula": "Cs2Cd(SeO3)2", "space_group": "R-3m", "property": "lattice thermal conductivity", "of": {"temperature_K": 300}, "method": {"name": "the phonons' Boltzmann equation with three-phonon, four-phonon and isotope scattering, and wave-like tunnelling between branches, on forces from r²SCAN", "program": "The DFT code, phono3py 4.13 and FourPhonon 1.3, with our own scripts for the force constants", "known_error": "In our test of r²SCAN near 300 K on 7 crystals with such strongly damped phonons, it was typically a factor of 1.4 from the measured value, and mostly too low."}, "notes": ["The conductivity is a mean over directions, for the perfect lattice as it is at 0 K, whether or not that survives to this temperature.", "The force constants were fitted to the forces in 92 randomly displaced supercells, with Born charges found by perturbation theory with r²SCAN.", "The strongest bonds set the cubic forces' share, which says little of a loosely held atom.", "The carriers' medians are weighted by the heat that each mode carries, and that of the free path needn't be the product of the other two. These medians follow whichever modes still carry the heat, so more scattering can raise them.", "Branches are counted from the lowest at each wavevector.", "The phonons' mesh has 729 wavevectors, and a listed mode's share of the heat is that of all its equivalent wavevectors together. The modes nearest Γ also stand for the longer waves that the mesh misses, so their shares, and those of the lowest frequencies, depend on the mesh. The four-phonon rates are sampled at random, so the lifetime and share of a mode that is scattered mostly that way can be far off.", "Tunnelling between branches is in the conductivity, and is left out of the shares of the heat and of the medians.", "Wavevectors q are in the reciprocal axes of the conventional cell.", "The remaining notes are on the crystal's structure and ground state.", "The gap in r²SCAN is typically 20 to 30% too narrow, by our tests."], "caution": "Some of these results are doubtful; see the notes after them.", "values": {"conductivity_W_per_m_K": 1.3, "conductivity_by_axis_W_per_m_K": {"a": 1.5, "b": 1.5, "c": 0.79}, "isotopically_pure_conductivity_W_per_m_K": 1.3, "conductivity_in_100_nm_grains_W_per_m_K": 1.1, "conductivity_by_axis_within_one_100_nm_grain_W_per_m_K": {"a": 1.3, "b": 1.3, "c": 0.65}, "frequency_below_which_heat_is_carried_in_100_nm_grains_cm-1": {"50%": 49, "90%": 199}, "percent_of_heat_by_the_lowest_three_branches_in_100_nm_grains": 56, "lattice_thermal_diffusivity_mm2_per_s": 0.71, "isochoric_heat_capacity_MJ_per_m3_K": 1.81, "heat_carriers": {"median_free_path_nm": 9.3, "median_speed_km_per_s": 1.7, "median_lifetime_ps": 5.7, "percent_of_heat_capacity_that_carries_half_the_heat": 1.3}, "frequency_below_which_heat_is_carried_cm-1": {"50%": 36, "90%": 179}, "percent_of_heat_by_frequency_cm-1": {"0 to 50": 59, "50 to 100": 25, "100 to 150": 6, "150 to 200": 2, "200 to 250": 2, "250 to 300": 0, "300 to 350": 0, "350 to 400": 0, "400 to 450": 0, "450 to 500": 1, "over 500": 4}, "percent_of_heat_by_branch": {"1": 21, "2": 19, "3": 23, "4": 6, "5": 5, "6": 2, "7 to 33": 24}, "modes_that_carry_the_most_heat": [{"branch": 3, "at": "q = (1/9, 0, 0)", "equivalent_wavevectors": 6, "frequency_cm-1": 31, "speed_km_per_s": 3.9, "lifetime_ps": 14, "percent_of_heat": 6.7}, {"branch": 3, "at": "q = (1/9, 0, 1/3)", "equivalent_wavevectors": 6, "frequency_cm-1": 32, "speed_km_per_s": 3.6, "lifetime_ps": 14, "percent_of_heat": 4.5}, {"branch": 2, "at": "q = (1/9, 0, 0)", "equivalent_wavevectors": 6, "frequency_cm-1": 16, "speed_km_per_s": 2.1, "lifetime_ps": 26, "percent_of_heat": 3.6}, {"branch": 1, "at": "q = (0, 1/9, 1/3)", "equivalent_wavevectors": 6, "frequency_cm-1": 16, "speed_km_per_s": 1.8, "lifetime_ps": 41, "percent_of_heat": 3.3}, {"branch": 3, "at": "q = (0, 1/9, 1/3)", "equivalent_wavevectors": 6, "frequency_cm-1": 35, "speed_km_per_s": 3.7, "lifetime_ps": 9.1, "percent_of_heat": 3.0}, {"branch": 1, "at": "q = (1/9, 0, 0)", "equivalent_wavevectors": 6, "frequency_cm-1": 12, "speed_km_per_s": 1.7, "lifetime_ps": 34, "percent_of_heat": 2.9}, {"branch": 2, "at": "q = (0, 1/9, 1/3)", "equivalent_wavevectors": 6, "frequency_cm-1": 17, "speed_km_per_s": 1.9, "lifetime_ps": 22, "percent_of_heat": 1.8}, {"branch": 3, "at": "q = (0, 0, 1/3)", "equivalent_wavevectors": 2, "frequency_cm-1": 16, "speed_km_per_s": 3.0, "lifetime_ps": 28, "percent_of_heat": 1.8}], "heat_capacity_weighted_anharmonic_linewidth_percent_of_frequency": 4.7, "cubic_forces_at_classical_thermal_displacements_percent_of_harmonic": 18, "four_phonon_percent_of_heat_carrying_phonons_scattering": 16, "tunnelling_percent_of_conductivity": 16}, "structure": {"cell": {"a": 5.837, "c": 20.978}, "sites": [["Cs", "6c", 0, 0, 0.1993], ["Cd", "3a", 0, 0, 0], ["Se", "6c", 0, 0, 0.3694], ["O", "18h", 0.1527, 0.8473, 0.5962]], "relaxed_in": "r²SCAN", "starting_structure": "a measured one from the Crystallography Open Database"}, "ground_state": {"method": "r²SCAN", "program": "dft", "energy_above_hull_meV_per_atom": 0, "magnetic_order": "none"}, "notes_on_the_results": {"notes": ["The conductivity would be 21% higher without four-phonon scattering, and unchanged in the relaxation-time approximation.", "Our own correction for the longest sound waves, which phono3py's mesh samples poorly, gives 11% of the conductivity.", "The grains' walls are taken to scatter every phonon. The conductivity in grains includes 0.21 W/(m K) of tunnelling, which was calculated again with the walls' scattering added to the modes' widths. The values by axis within one grain include tunnelling.", "Tunnelling isn't calculated again for the mean values without four-phonon scattering and with one isotope of each element, but is held at 0.21 W/(m K).", "By the fitted force constants, the lowest optical mode at Γ is 66 cm⁻¹, moving the atoms mostly perpendicular to c, with 57% of its kinetic energy on Cs, 21% on Cd and 14% on Se; and the lowest mode of the waves that double the cell, at q = (0, 0, 3/2), is 39 cm⁻¹, moving the atoms mostly perpendicular to c, with 37% of its kinetic energy on Se, 35% on Cd and 22% on O. Under 40 cm⁻¹ the fit can be off by tens of cm⁻¹, and can hide a weak instability. A mode can be low because its atoms are heavy, so these shares needn't show which atom is held most loosely.", "At 300 K its phonons are strongly damped. Heat then also shifts their frequencies, which is left out, and can change the value by a third or more.", "A separate calculation of its harmonic spectrum, by frozen waves, found no imaginary mode at its own wavevectors."]}, "run_times": {"this_property": ["Drawing of randomly displaced supercells: 2 s on 4 vCPUs (AMD EPYC).", "r²SCAN single point, 44 runs: from 15 s (33 atoms, 6 k-points) to 27 s (33 atoms, 12 k-points) on 4 vCPUs (AMD EPYC), summing to 15 min.", "r²SCAN single point, 52 runs: from 7 s (44 atoms, 2×2×2 k-mesh) to 17 s (55 atoms, 12 k-points) on 16 vCPUs (AMD EPYC), summing to 9.6 min.", "r²SCAN DFPT permittivity and Born charges with their ground state (11 atoms, 4×4×4 k-mesh, further k-points of its own for the field's response): 12 s on 16 vCPUs (AMD EPYC).", "phono3py and FourPhonon, phonon Boltzmann transport with three-phonon scattering and randomly sampled four-phonon processes, after a fit of force constants to given forces (11 atoms, 729 three-phonon q-points): 8.3 min on 16 vCPUs (AMD EPYC).", "Together these used 5.8 vCPU-hours."]}}